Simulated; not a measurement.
{"formula": "KB4O6F", "space_group": "Cc", "property": "refractive index and optical absorption", "method": {"name": "r²SCAN by independent particles, moved to HSE06's gap, without excitons, local fields, phonons or spin–orbit coupling", "program": "dft", "known_error": "In our tests on 54 crystals with direct gaps over 1.2 eV, it missed the refractive index measured below the gap by 3% on average, while Abbe numbers were about a quarter too high, and absorption near the edge was often only half the measured."}, "notes": ["The onsets share the error of HSE06's gap. In our tests on 19 crystals other than halides to which it gave over 6 eV, HSE06 missed the measured gap, mostly an edge of absorption, by 0.65 eV on average, and was usually too narrow.", "The remaining notes are on the crystal's structure and ground state.", "The gap in r²SCAN is typically 20 to 30% too narrow, by our tests."], "caution": "The crystal's structure or ground state is in some doubt; see the notes after the results.", "structure": {"cell": {"a": 6.767, "b": 11.438, "c": 7.406, "beta": 95.07}, "sites": [["K", "4a", 0, 0.1082, 0], ["B", "4a", -0.0398, 0.335, 0.5094], ["B", "4a", 0.1807, 0.1699, 0.5006], ["B", "4a", 0.333, 0.3559, 0.9387], ["B", "4a", 0.4891, 0.0552, 0.4609], ["O", "4a", 0.1882, 0.4406, 0.9303], ["O", "4a", -0.0925, 0.4507, 0.5103], ["O", "4a", 0.148, 0.2968, 0.5093], ["O", "4a", 0.3751, 0.1516, 0.4391], ["O", "4a", 0.3047, 0.2458, 1.0073], ["O", "4a", 0.5154, 0.3857, 0.8874], ["F", "4a", 0.6733, 0.3779, 0.1783]], "relaxed_in": "r²SCAN", "starting_structure": "a calculated one from the Open Quantum Materials Database"}, "values": {"refractive_index_at_long_wavelengths": 1.5, "electronic_permittivity": 2.24, "refractive_index_at_589_nm": 1.51, "refractive_index_at_589_nm_by_polarisation": {"nearly perpendicular to the ab plane": 1.44, "along b": 1.54, "at 7° from a": 1.54}, "birefringence_at_long_wavelengths": 0.104, "birefringence_at_589_nm": 0.107, "abbe_number": 87, "onset_of_direct_absorption_at_1_per_μm_eV": 8.6, "onset_above_band_gap_eV": 0.63, "onset_of_direct_absorption_at_10_per_μm_eV": 8.67, "direct_absorption_at_589_nm_per_μm": 0, "efficiency_of_an_ideal_solar_cell_0.5_μm_thick_by_direct_absorption_percent": 0.0}, "ground_state": {"method": "r²SCAN", "program": "dft", "energy_above_hull_meV_per_atom": 16, "magnetic_order": "none"}, "notes_on_the_results": {"notes": ["Every transition is moved up by 1.21 eV, which makes the least direct gap 7.98 eV, as in HSE06. That is also its band gap, to within 0.02 eV.", "The transition across r²SCAN's least direct gap, at Γ, is weak: its Kane energy 2|p|²/m is 0.12 eV, as a mean over polarisations. That is summed over the 2 transitions within about 0.03 eV of the lowest. The first transition at that point whose mean Kane energy is 1 eV or more lies 0.82 eV higher.", "Direct absorption that is under 1 per μm, but can still matter in a thick piece, begins at the least direct gap of 7.98 eV.", "Some polarisation reaches 1 per μm at 8.52 eV, and at 8.68 eV all of them do, a spread of 0.16 eV. The first polarisation lies along b and the last along c, 90° apart.", "Up to 15 eV, the mean ε₂, smoothed by 0.1 eV, has a peak of 1.9 at 9.5 eV.", "The remaining notes are on the crystal's structure and ground state.", "The crystal's relaxation moved far from the starting structure."]}, "run_times": {"this_property": ["HSE06 single point with band energies (24 atoms, 3×3×3 k-mesh, bands at 5 k-points): 17 s on 16 vCPUs (AMD EPYC).", "r²SCAN single point with independent-particle optics (24 atoms, 60 k-points, 30-point k-mesh for the optics, 138 bands, k·p interpolation between the k-points): 1.7 min on 4 vCPUs (Intel Xeon).", "r²SCAN single point with independent-particle optics (24 atoms, 60 k-points, 1 k-point for the optics, 50 empty bands): 55 s on 4 vCPUs (Intel Xeon).", "Together these used 15 vCPU-minutes."]}}